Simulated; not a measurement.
{"formula": "K4Tb3HoS8", "space_group": "R-3m", "property": "relaxed structure and formation energy", "method": {"name": "r²SCAN+rVV10", "program": "our DFT code"}, "notes": ["A learned potential took the relaxation's first steps, and DFT finished it. No distortion of lower symmetry was looked for, except any that an order of spins or orbitals brings, so the crystal may be unstable against one.", "The hull is built from a list of measured and predicted phases of these elements, in the same method. Most of those were relaxed by a learned potential and then loosely by DFT, which in a few left the potential's cell as it was.", "A label such as K1 counts that element's sites, in the structure's order.", "The formation energy is relative to bcc K, hcp Tb (taken without spin, though weak 5d moments would lower that metal by about 20 meV per atom in r²SCAN with 4f frozen), hcp Ho (taken without spin, though weak 5d moments would lower that metal by about 20 meV per atom in r²SCAN with 4f frozen) and orthorhombic S₈.", "Our list of phases has no other structure of this formula, so none was compared.", "Tb and Ho are calculated as trivalent, with their 4f electrons held in the core, so those moments and levels are left out. Their PAW files are pslibrary's, regenerated with an added f projector that was set by agreement with VASP.", "Holding 4f in the core leaves false steps in formation energy from one lanthanide to the next. The energy above the hull mostly cancels these steps. A frozen 4f shell overstates the lanthanides' contraction. In our r²SCAN tests against measured cells, insulators' volumes were typically 2% too large with Pr or Nd and 1 to 2% too small with Dy to Tm, against 0.5% too large with Y, La or Lu.", "The gap in r²SCAN+rVV10 is usually too narrow, but the 4f levels that are left out, above all Pr's and Tb's, can really lie inside a wide gap, and make the real one narrower still."], "caution": "Some of these results are doubtful; see the notes after them.", "values": {"formation_energy_eV_per_atom": -2.203, "energy_above_hull_meV_per_atom": 0, "band_gap_eV": 2.6, "density_g_per_cm3": 4.29, "volume_Å3_per_atom": 25.52, "magnetic_order_without_4f_moments": "none", "dimensions_of_bonding": 3, "is_polar": false, "nearest_neighbours_Å": {"Ho–S": 2.75, "Tb–S": 2.76, "K–S": 3.16}, "neighbours": {"K1": "6 S at 3.18 Å [KS₆ octahedron, angles 79 to 101°]", "K2": "6 S at 3.16 Å [KS₆ octahedron, angles 79 to 101°]", "Tb": "6 S (2 at 2.76 and 4 at 2.77 Å) [TbS₆ octahedron, angles 86 to 94°]", "Ho": "6 S at 2.75 Å [HoS₆ octahedron, angles 86 to 94°]", "S1": "3 Tb at 2.76 Å and 3 K at 3.16 Å", "S2": "1 Ho at 2.75 Å, 2 Tb at 2.77 Å and 3 K (2 at 3.16 and 1 at 3.18 Å)"}, "lowest_mixture_of_other_formulas": [{"formula": "KTbS2", "space_group": "R-3m", "share_of_atoms": 0.75, "formation_energy_eV_per_atom": -2.202, "structure_is_from": "the Materials Project"}, {"formula": "KHoS2", "space_group": "R-3m", "share_of_atoms": 0.25, "formation_energy_eV_per_atom": -2.208, "structure_is_from": "the Materials Project"}], "energy_above_that_mixture_meV_per_atom": 0}, "structure": {"cell": {"a": 8.055, "c": 21.802}, "sites": [["K", "3a", 0, 0, 0], ["K", "9e", 0.5, 0, 0], ["Tb", "9d", 0.5, 0, 0.5], ["Ho", "3b", 0, 0, 0.5], ["S", "6c", 0, 0, 0.2351], ["S", "18h", 0.1656, 0.8344, 0.5681]], "relaxed_in": "r²SCAN+rVV10", "before_relaxation": {"source": "a calculated one from the Alexandria database", "space_group": "R-3m", "cell": {"a": 8.124, "c": 22.116}, "sites": [["K", "3a", 0, 0, 0], ["K", "9e", 0.5, 0, 0], ["Tb", "9d", 0.5, 0, 0.5], ["Ho", "3b", 0, 0, 0.5], ["S", "6c", 0, 0, 0.2342], ["S", "18h", 0.1657, 0.8343, 0.5673]]}}, "notes_on_the_results": {"notes": ["Through its 6 S, Tb shares edges with 4 Tb and 2 Ho. Through its 6 S, Ho shares edges with 6 Tb. That count leaves out K.", "No moments survive from a start with parallel spins.", "Whether the band gap is direct is left open, since the calculated cell is nearly 4 copies of a smaller one, whose bands it folds together."], "on_the_method": {"known_error": "On compounds with a large volume per atom in our tests, it missed measured formation enthalpies by 0.06 eV per atom and volumes by 1.7% on average. Its competing phases and elements may have used any of our builds. Put on one zero, their energies agreed within 0.13 meV per atom in nine of ten, but about one magnetic run in fifty ended in another state."}}, "run_times": {"relaxation_and_ground_state": ["The learned potential PET-OMat, first guess at the structure, which DFT may not use (16 atoms): 9 s on 4 vCPUs (Intel Xeon).", "Our DFT code, r²SCAN+rVV10 single point, 2 runs (16 atoms): 23 s (100 k-points) and 26 s (3×3×3 k-mesh, spin-polarised) on 4 vCPUs (Intel Xeon).", "Our DFT code, r²SCAN+rVV10 relaxation (16 atoms, 3×3×3 k-mesh, 5 steps): 8 s on 16 vCPUs (Intel Xeon).", "Our DFT code, r²SCAN+rVV10 single point with band energies (16 atoms, 3×3×3 k-mesh, bands at 35 k-points): 15 s on 16 vCPUs (Intel Xeon).", "Our DFT code, r²SCAN+rVV10 single point with band energies (16 atoms, 3×3×3 k-mesh, bands at 3 k-points): 19 s on 4 vCPUs (Intel Xeon).", "Together these used 11 vCPU-minutes."]}}